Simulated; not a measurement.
{"series": "Wet etching of Ge(OH)F₂–GeH₃, with 3 further water molecules", "what_changes": "the etchant", "about": "These values are gathered from the members' own records, and the series may have further members that aren't given here. A pair of members is compared in the methods that have both. The methods disagree on it if two put it in opposite orders, each by more than any stated margin, and it's otherwise too close to tell if one is within that margin. Signs are counted likewise. A percentage is null where the mean size is within the margin. Agreement between methods doesn't show that they're right.", "quantities": [{"quantity": "the free-energy barrier at 25 °C, in kJ/mol, as the largest rise from the separate reactants, their complex or an intermediate", "methods_and_checks": ["Each cluster is a free molecule, whose name gives the bond that breaks after a dash, or as atoms 1 and 2 of its SMILES, and one step's rate isn't a film's etch rate. The functionals' values are def2-TZVPD single points by PySCF 2.15.1, in SMD water unless another continuum is named, on B3LYP-D4's structures, which a learned potential proposed, and with B3LYP-D4's vibrations. Any CCSD(T) is Psi4 1.11's DLPNO, with MP2's correction to the basis limit and ωB97M-V's solvation. The separate reactants are the cluster alone, and the etchant with its waters, each at 1 mol/L but for water, which is pure. Every method's barrier is along the path whose top is the lowest found by ωB97M-V, though it may start from a minimum beside that path, and every method's highest free energy is on that same path, which needn't be the lowest by the other methods. These calculations missed their check against measurements. ωB97M-V's barriers are 13 kJ/mol (17%) off on average for molecules in water, and order 49 of 53 clearly different pairs rightly, but its differences are about as far off as the measured ones are large. Against films' etch rates it's 27 kJ/mol (30%) off for Si, Ge and their compounds, and 44 (54%) too low for metals' oxides. It orders only 24 of 35 clear pairs of films rightly, and wrongly makes nitride faster than silica in dilute HF, and Ge slower than Si in H₂O₂.", {"for": ["OH⁻"], "about": "Water's own path also runs in such a bath, so a barrier above water's doesn't mean that this etchant slows the step."}, {"for": ["H₂O₂, as an oxidant", "HO₂⁻, as an oxidant", "peracetic acid, as an oxidant"], "about": "In our oxidations by peroxides, ωB97M-V is on average 14 kJ/mol (about 12% of the barrier) above CCSD(T) at 100 highest saddles whose O–O is over 1.7 Å, by up to 49, but on average level with it at 292 shorter ones. So a barrier with a long O–O is probably too high, and its choice between two mechanisms with unlike O–O lengths is unreliable."}, {"for": ["H₂O₂, as an oxidant", "HO₂⁻, as an oxidant", "peracetic acid, as an oxidant"], "about": "The products' complex is the lowest oxidised form that was found, which may lie further steps beyond the last saddle."}], "members": [{"member": "water", "note": "Associative.", "ωB97M-V": 179.9, "PBE0-D3(BJ)": 170.0, "r²SCAN-D4": 162.0, "LC-ωPBE-D3(BJ)": 190.2, "ωB97M-V in C-PCM": 185.5}, {"member": "OH⁻", "note": "Associative.", "ωB97M-V": 128.5, "PBE0-D3(BJ)": 120.6, "r²SCAN-D4": 121.9, "LC-ωPBE-D3(BJ)": 139.0, "ωB97M-V in C-PCM": 123.3}, {"member": "HF", "note": "Associative.", "ωB97M-V": 199.2, "PBE0-D3(BJ)": 195.6, "r²SCAN-D4": 172.5, "LC-ωPBE-D3(BJ)": 202.3, "ωB97M-V in C-PCM": 201.5}, {"member": "F⁻", "note": "Associative. Its record lists a doubt.", "ωB97M-V": 139.5, "PBE0-D3(BJ)": 142.6, "r²SCAN-D4": 127.7, "LC-ωPBE-D3(BJ)": 161.1, "ωB97M-V in C-PCM": 135.0}, {"member": "HF₂⁻", "note": "Associative. Its record lists a doubt.", "ωB97M-V": 144.0, "PBE0-D3(BJ)": 146.6, "r²SCAN-D4": 125.5, "LC-ωPBE-D3(BJ)": 168.2, "ωB97M-V in C-PCM": 133.7}, {"member": "H₂O₂, as an oxidant", "note": "Oxidation in several steps. Its record lists a doubt.", "ωB97M-V": 111.1, "LC-ωPBE-D3(BJ)": 144.2, "ωB97M-V in C-PCM": 106.1}, {"member": "HO₂⁻, as an oxidant", "note": "Oxidation in several steps. Its record lists a doubt.", "ωB97M-V": 89.1, "PBE0-D3(BJ)": 78.6, "r²SCAN-D4": 71.6, "LC-ωPBE-D3(BJ)": 130.1, "ωB97M-V in C-PCM": 87.0}, {"member": "peracetic acid, as an oxidant", "note": "Oxidation in several steps. Its record lists a doubt.", "ωB97M-V": 94.5, "PBE0-D3(BJ)": 86.1, "LC-ωPBE-D3(BJ)": 126.6}]}, {"quantity": "the path's highest free energy above the separate reactants at 25 °C, in kJ/mol", "methods_and_checks": ["Each cluster is a free molecule, whose name gives the bond that breaks after a dash, or as atoms 1 and 2 of its SMILES, and one step's rate isn't a film's etch rate. The functionals' values are def2-TZVPD single points by PySCF 2.15.1, in SMD water unless another continuum is named, on B3LYP-D4's structures, which a learned potential proposed, and with B3LYP-D4's vibrations. Any CCSD(T) is Psi4 1.11's DLPNO, with MP2's correction to the basis limit and ωB97M-V's solvation. The separate reactants are the cluster alone, and the etchant with its waters, each at 1 mol/L but for water, which is pure. Every method's barrier is along the path whose top is the lowest found by ωB97M-V, though it may start from a minimum beside that path, and every method's highest free energy is on that same path, which needn't be the lowest by the other methods. These calculations missed their check against measurements. ωB97M-V's barriers are 13 kJ/mol (17%) off on average for molecules in water, and order 49 of 53 clearly different pairs rightly, but its differences are about as far off as the measured ones are large. Against films' etch rates it's 27 kJ/mol (30%) off for Si, Ge and their compounds, and 44 (54%) too low for metals' oxides. It orders only 24 of 35 clear pairs of films rightly, and wrongly makes nitride faster than silica in dilute HF, and Ge slower than Si in H₂O₂.", {"for": ["OH⁻"], "about": "Water's own path also runs in such a bath, so a barrier above water's doesn't mean that this etchant slows the step."}, {"for": ["H₂O₂, as an oxidant", "HO₂⁻, as an oxidant", "peracetic acid, as an oxidant"], "about": "In our oxidations by peroxides, ωB97M-V is on average 14 kJ/mol (about 12% of the barrier) above CCSD(T) at 100 highest saddles whose O–O is over 1.7 Å, by up to 49, but on average level with it at 292 shorter ones. So a barrier with a long O–O is probably too high, and its choice between two mechanisms with unlike O–O lengths is unreliable."}, {"for": ["H₂O₂, as an oxidant", "HO₂⁻, as an oxidant", "peracetic acid, as an oxidant"], "about": "The products' complex is the lowest oxidised form that was found, which may lie further steps beyond the last saddle."}], "members": [{"member": "water", "ωB97M-V": 179.9, "PBE0-D3(BJ)": 170.0, "r²SCAN-D4": 162.0, "LC-ωPBE-D3(BJ)": 190.2, "ωB97M-V in C-PCM": 185.5}, {"member": "OH⁻", "ωB97M-V": 81.2, "PBE0-D3(BJ)": 80.8, "r²SCAN-D4": 73.0, "LC-ωPBE-D3(BJ)": 97.8, "ωB97M-V in C-PCM": 58.3}, {"member": "HF", "ωB97M-V": 199.2, "PBE0-D3(BJ)": 195.6, "r²SCAN-D4": 172.5, "LC-ωPBE-D3(BJ)": 202.3, "ωB97M-V in C-PCM": 201.5}, {"member": "F⁻", "ωB97M-V": 139.5, "PBE0-D3(BJ)": 142.6, "r²SCAN-D4": 125.0, "LC-ωPBE-D3(BJ)": 161.1, "ωB97M-V in C-PCM": 121.5}, {"member": "HF₂⁻", "ωB97M-V": 144.0, "PBE0-D3(BJ)": 146.6, "r²SCAN-D4": 125.5, "LC-ωPBE-D3(BJ)": 168.2, "ωB97M-V in C-PCM": 133.7}, {"member": "H₂O₂, as an oxidant", "ωB97M-V": 111.1, "LC-ωPBE-D3(BJ)": 144.2, "ωB97M-V in C-PCM": 106.1}, {"member": "HO₂⁻, as an oxidant", "ωB97M-V": 60.2, "PBE0-D3(BJ)": 54.5, "r²SCAN-D4": 37.7, "LC-ωPBE-D3(BJ)": 107.2, "ωB97M-V in C-PCM": 37.3}, {"member": "peracetic acid, as an oxidant", "ωB97M-V": 94.5, "PBE0-D3(BJ)": 86.1, "LC-ωPBE-D3(BJ)": 126.6}]}, {"quantity": "the free energy of the whole reaction with the neutral reagent, between separate molecules with no explicit water at 25 °C, in kJ/mol", "methods_and_checks": ["Each cluster is a free molecule, whose name gives the bond that breaks after a dash, or as atoms 1 and 2 of its SMILES, and one step's rate isn't a film's etch rate. The functionals' values are def2-TZVPD single points by PySCF 2.15.1, in SMD water unless another continuum is named, on B3LYP-D4's structures, which a learned potential proposed, and with B3LYP-D4's vibrations. Any CCSD(T) is Psi4 1.11's DLPNO, with MP2's correction to the basis limit and ωB97M-V's solvation. The separate reactants are the cluster alone, and the etchant with its waters, each at 1 mol/L but for water, which is pure.", "Against eight measured equilibria, ωB97M-V's net reactions are 28 kJ/mol (109%) too favourable for the four in which HF replaces a borate's OH, and 6 (47%) off on average for the rest.", {"for": ["HF"], "about": "Against the NBS tables (Wagman et al., J. Phys. Chem. Ref. Data 11, Suppl. 2, 1982), ωB97M-V in SMD hydrates a lone HF 14 kJ/mol (43%) too weakly, and a water 4 kJ/mol (16%) too strongly, which by itself makes the side with HF too high."}], "members": [{"member": "water", "ωB97M-V": 14.6, "PBE0-D3(BJ)": 22.1, "r²SCAN-D4": 10.8, "LC-ωPBE-D3(BJ)": 13.5, "CCSD(T)": 15.1, "ωB97M-V in C-PCM": 3.1}, {"member": "HF", "ωB97M-V": 10.1, "PBE0-D3(BJ)": 18.7, "r²SCAN-D4": 3.8, "LC-ωPBE-D3(BJ)": 9.7, "CCSD(T)": 13.0, "ωB97M-V in C-PCM": 2.4}, {"member": "H₂O₂, as an oxidant", "ωB97M-V": -338.8, "PBE0-D3(BJ)": -325.3, "r²SCAN-D4": -335.6, "LC-ωPBE-D3(BJ)": -341.2, "CCSD(T)": -349.4, "ωB97M-V in C-PCM": -344.1}, {"member": "peracetic acid, as an oxidant", "ωB97M-V": -342.1, "PBE0-D3(BJ)": -326.3, "r²SCAN-D4": -329.5, "LC-ωPBE-D3(BJ)": -345.5, "CCSD(T)": -350.1, "ωB97M-V in C-PCM": -345.6}], "agreement": {"margin": 4.0, "all methods": {"on_each_member's_sign": {"agree": 2, "disagree": 0, "too_close_to_tell": 2}, "on_each_pair's_order": {"agree": 4, "disagree": 1, "too_close_to_tell": 1}}, "PBE0-D3(BJ) against ωB97M-V": {"on_each_member's_sign": {"agree": 4, "disagree": 0}, "on_each_pair's_order": {"agree": 4, "disagree": 0, "too_close_to_tell": 2}, "mean_difference": 11.4, "mean_absolute_difference_as_percent_of_the_mean_size": 6.4, "mean_absolute_difference_in_changes_between_members_as_percent_of_their_mean_size": 2.1}, "r²SCAN-D4 against ωB97M-V": {"on_each_member's_sign": {"agree": 3, "disagree": 0, "too_close_to_tell": 1}, "on_each_pair's_order": {"agree": 5, "disagree": 0, "too_close_to_tell": 1}, "mean_difference": 1.43, "mean_absolute_difference_as_percent_of_the_mean_size": 3.7, "mean_absolute_difference_in_changes_between_members_as_percent_of_their_mean_size": 4.5}, "LC-ωPBE-D3(BJ) against ωB97M-V": {"on_each_member's_sign": {"agree": 4, "disagree": 0}, "on_each_pair's_order": {"agree": 4, "disagree": 0, "too_close_to_tell": 2}, "mean_difference": -1.82, "mean_absolute_difference_as_percent_of_the_mean_size": 1.0, "mean_absolute_difference_in_changes_between_members_as_percent_of_their_mean_size": 0.7}, "CCSD(T) against ωB97M-V": {"on_each_member's_sign": {"agree": 4, "disagree": 0}, "on_each_pair's_order": {"agree": 4, "disagree": 0, "too_close_to_tell": 2}, "mean_difference": -3.8, "mean_absolute_difference_as_percent_of_the_mean_size": 3.1, "mean_absolute_difference_in_changes_between_members_as_percent_of_their_mean_size": 3.5}, "ωB97M-V in C-PCM against ωB97M-V": {"on_each_member's_sign": {"agree": 2, "disagree": 0, "too_close_to_tell": 2}, "on_each_pair's_order": {"agree": 4, "disagree": 0, "too_close_to_tell": 2}, "mean_difference": -7.0, "mean_absolute_difference_as_percent_of_the_mean_size": 4.0, "mean_absolute_difference_in_changes_between_members_as_percent_of_their_mean_size": 1.9}}}]}